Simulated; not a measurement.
{"material": "amorphous Si₆₂Zr₂₂Al₁₆ oxynitride with 25% N", "family": "silicate glasses and oxynitrides", "design": {"base": "Si", "second": "Al", "second_percent": 16, "third": "Zr", "third_percent": 22, "fourth": null, "fourth_percent": 0, "nitrogen": 25}, "nominal_atomic_percent": {"Al": 5.91, "N": 15.76, "O": 47.29, "Si": 22.91, "Zr": 8.13}, "method": "The learned potential PET-MAD-S 1.6 cooled 6 melts of about 101 atoms (starting temperature 3800 to 4300 K) at 84 to 95 K/ps, with its pressure corrected to DFT's, to 45% of their starting temperature, and then to 300 K in a few ps. r²SCAN+rVV10 then relaxed each glass's atoms and volume at 0 K. Springs kept the hot anions from pairing. So fast a quench leaves more disorder than a real glass has, and the composition may really crystallise or unmix. VASP then calculated the cells in r²SCAN+rVV10 at one k-point, without spin. A cell counts as relaxed if no force is over 0.15 eV/Å. A learned potential proposes how the ions follow a strain or a field, and directions in which it slides are pinned. That can leave one cell's modulus a fifth too high. The moduli are Voigt's averages, an upper bound. Neighbours are counted within 1.32 times the cation's usual distance to its three nearest anions, and their means are over the cations. The mean bond length averages each kind of bond's median. The formation energy is from the elements' crystals and molecules, whose runs had their own cutoff and k-meshes, with no correction. The electrons' responses are plain r²SCAN's. The spectrum is of independent electrons on a finer mesh, with the empty bands raised by HSE06's shift. Tauc's line is fitted where α is 30,000 to 200,000 per cm, and no gap is given where it ends well below the cells' lowest transitions. The index is at 633 nm, from ε∞ in a finite field, with that spectrum's dispersion.", "check_against_measurements": {"summary": "Against measurements on dense films and bulk glasses of oxides and oxynitrides, this method's mean error, and its root-mean-square error in a change, were: density 1% low and 5% (45 cases); Young's modulus 18% low and 21% (29 cases); index 1% high and 3% (34 cases); dielectric constant κ 3% low and 37% (76 cases); Tauc gap 13% low and 23% (31 cases, and 1 with no value). Over amorphous materials of all sorts, they were 1% high and 2% for 50 bond lengths, and 1% high and 13% for 53 coordination numbers. No formation energy or thermal conductivity was compared.", "properties": {"density": {"bar": "met", "least_change_taken_as_resolved": "12%"}, "Young's modulus": {"bar": "missed, with an error in a change of 21% (23% among films), against a bar of 11% and 64% for predicting no change", "least_change_taken_as_resolved": "26%"}, "refractive index": {"bar": "missed, with an error in a change of 4.1% among films, against a bar of 3.5% and 19% for predicting no change", "least_change_taken_as_resolved": "7%"}, "dielectric constant κ": {"bar": "missed, with an error in a change of 37% (45% among films), against a bar of 15% and 90% for predicting no change", "least_change_taken_as_resolved": "45%"}, "Tauc gap": {"bar": "missed, with an error in a change of 23%, against a bar of 9% and 39% for predicting no change", "least_change_taken_as_resolved": "26%"}, "mean bond length": {"bar": "missed, with an error in a change of 2.7% among films, against a bar of 2% and 22% for predicting no change", "least_change_taken_as_resolved": "4%"}, "mean coordination number": {"bar": "missed, with an error in a change of 13% (15% among films), against a bar of 10% and 69% for predicting no change", "least_change_taken_as_resolved": "17%"}}}, "density_g_per_cm3": {"mean": 3.31, "standard_error": 0.035, "cells": 6}, "youngs_modulus_gpa": {"mean": 119.957, "standard_error": 5.605, "cells": 6}, "refractive_index": {"mean": 1.826, "standard_error": 0.014, "cells": 4}, "static_dielectric_constant": {"mean": 9.014, "standard_error": 0.313, "cells": 4}, "tauc_gap_ev": {"mean": 3.941, "standard_error": 0.202, "cells": 4}, "mean_coordination": {"mean": 4.464, "standard_error": 0.034, "cells": 6}, "mean_bond_length_angstrom": {"mean": 1.827, "standard_error": 0.008, "cells": 6}, "formation_energy_ev_per_atom": {"mean": -2.592, "standard_error": 0.008, "cells": 6}, "reuss_lower_bound_on_youngs_modulus_gpa": 113.045, "neighbours": {"Al": {"N": {"number": 1.083, "median_distance_angstrom": 1.883}, "O": {"number": 3.222, "median_distance_angstrom": 1.803}}, "N": {"Al": {"number": 0.406, "median_distance_angstrom": 1.883}, "Si": {"number": 1.917, "median_distance_angstrom": 1.711}, "Zr": {"number": 0.833, "median_distance_angstrom": 2.169}}, "O": {"Al": {"number": 0.406, "median_distance_angstrom": 1.803}, "Si": {"number": 1.308, "median_distance_angstrom": 1.636}, "Zr": {"number": 0.724, "median_distance_angstrom": 2.145}}, "Si": {"N": {"number": 1.324, "median_distance_angstrom": 1.711}, "O": {"number": 2.691, "median_distance_angstrom": 1.636}}, "Zr": {"N": {"number": 1.633, "median_distance_angstrom": 2.169}, "O": {"number": 4.224, "median_distance_angstrom": 2.145}}}, "spectrum": {"note": "Near and below the gap it includes the defect states that so fast a quench leaves.", "photon_energy_ev": [2.9, 3.4, 3.9, 4.4, 4.9, 5.4, 5.9, 6.4, 6.9], "epsilon_2": [0.0, 0.003, 0.029, 0.092, 0.296, 0.656, 1.013, 1.439, 1.716]}, "notes_on_the_results": {"remarks": ["HSE06's highest filled and lowest empty levels at Γ, which may be a defect's, lie 4.03, 4.35, 3.65, 3.25 eV apart in the cells. It puts the six levels on each side of the gap 1.02 eV further apart, on average, than r²SCAN does.", "Tauc's line is fitted to the cells' mean r²SCAN spectrum of independent electrons, raised by that much, where α is 30,000 to 200,000 cm⁻¹. α first reaches 10,000 cm⁻¹ at 4.40 eV and 100,000 cm⁻¹ at 5.50 eV.", "The cells' own indices are 1.838, 1.816, 1.857, 1.793, and those cells' mean density is 3.305 g/cm³."]}, "run_times": ["melt and quench on the learned potential PET-MAD-S 1.6 (with VASP's single points, to correct its pressure), 6 runs (100 to 103 atoms): 3,040 to 9,705 s each on 4 vCPUs (AMD EPYC, Intel Xeon).", "r²SCAN+rVV10 relaxation in VASP, 6 runs (100 to 103 atoms): 219 to 739 s each on 16 vCPUs (AMD EPYC, Intel Xeon).", "r²SCAN response to a field in VASP, 4 runs (100 to 103 atoms): 1,398 to 2,138 s each on 16 vCPUs (AMD EPYC, Intel Xeon).", "r²SCAN+rVV10 force constants in VASP, 4 runs (100 to 103 atoms): 385 to 809 s each on 16 vCPUs (AMD EPYC, Intel Xeon).", "r²SCAN+rVV10 elastic constants in VASP, 6 runs (100 to 103 atoms): 631 to 1,169 s each on 16 vCPUs (AMD EPYC).", "HSE06 levels in VASP, 4 runs (100 to 103 atoms): 152 to 258 s each on 16 vCPUs (AMD EPYC).", "r²SCAN optical spectrum in VASP, 4 runs (100 to 103 atoms): 429 to 657 s each on 16 vCPUs (AMD EPYC, Intel Xeon)."]}